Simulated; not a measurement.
{"formula": "PbSe", "space_group": "Fm-3m", "property": "a dopant's or impurity's charge states, levels and formation energy", "of": {"defect": "Te on Se's site"}, "series": ["Guests on Se's site in PbSe (Fm-3m)", "Te on Se's site in different crystals"], "results": {"r²SCAN+rVV10": {"method": {"name": "r²SCAN+rVV10 supercell at one k-point, searched from several starting structures in PBEsol, corrected for its size, and set against HSE06's band edges, with the energies of the states that are stable or nearly so from a larger supercell of 128 atoms at four k-points", "program": "VASP 6.6.1 for the supercells and the alignment of the band edges, and our DFT code for the host's permittivities, gap in HSE06 and competing phases, with our own scripts for the search, the relaxations and the size correction", "known_error": "As it's run here, against 16 measured levels of s and p elements on a site (12 in Si or Ge), this method was 0.09 eV off on average, or 7% of the gap (34% at worst), where guessing mid-gap is 31% off. That passed our mark. It gave no value for 2 more. For impurities of all sorts it missed our pass mark in Ge, since it lacked over a fifth of the levels and it often mistook the change from one guest to another: 29 levels were 24% of the gap off on average, and mostly too high. The tests of the method as it's run here weren't blind: the calculation, and our rules for which values count, were refined after results on those cases had been seen, though nothing was fitted to them. Formation energies were checked only for 8 interstitial 3d metals in Si, and were 0.43 eV (16%) from measured ones on average, and mostly too low.", "formation_energies": "They are VASP's, all lowered by 0.01 eV, which is our DFT code's difference from it on single points at a charge of 0, each with its own elements. That is because VASP's PAW files here are lighter."}, "values": {"host_band_gap_in_HSE06_eV": 0.72, "stable_charges": [0], "transition_levels": [], "formation_energy_with_fermi_level_at_valence_band_top_eV": {"0": 0.14}, "formation_energy_with_fermi_level_in_mid_gap_eV": 0.14, "growth_for_these_energies": {"favours_the_defect": "most", "chemical_potentials_from_elements_at_0_K_eV": {"Te": -0.97, "Se": -1.33}, "in_equilibrium_with": ["solid PbTe from the Materials Project"]}}, "bader_charges": {"method": "Bader's partition of r²SCAN+rVV10's density in our DFT code, on VASP's structures and spins, in units of e. They are usually much smaller than formal charges.", "by_the_cell's_charge": {"0": {"guest": -0.77, "atom_that_it_replaces": -0.96, "nearest_neighbours": [{"element": "Pb", "count": 6, "mean_charge": 0.92, "in_the_perfect_crystal": 0.96}]}}}, "second_code": {"method": "Our DFT code repeated the stable states in r²SCAN+rVV10 as single points on VASP's structures and spins, with its own PAW files and its own energies of the elements. It then searched each for a lower electronic state, with the spin free and the atoms held. The structures, the band edges, any change in a larger supercell and any hydrogen-like estimate are taken from the first calculation, so those aren't checked.", "formation_energy_from_the_elements_in_mid_gap": {"VASP_eV": 0.51, "dft_eV": 0.5, "difference_as_percent": -1.8}, "search_by_charge": {"0": "It found no state more than 0.05 eV lower."}}}, "HSE06": {"method": {"name": "HSE06 supercell at one k-point, with the atoms relaxed from where r²SCAN+rVV10 left them after a search in PBEsol, and corrected for its size, with r²SCAN+rVV10's changes of energy in a larger supercell of 128 atoms at four k-points", "program": "Our DFT code, after the semilocal runs in VASP 6.6.1, with our own scripts for the search, the relaxations and the size correction", "known_error": "As it's run here, against 18 measured levels of s and p elements on a site (13 in Si or Ge), this method was 0.08 eV off on average, or 9% of the gap (36% at worst), and mostly too high, where guessing mid-gap is 32% off. That passed our mark. For impurities of all sorts it missed our pass mark in Ge, since it lacked over a fifth of the levels and it often mistook the change from one guest to another: 30 levels were 24% of the gap off on average, and mostly too high. The tests of the method as it's run here weren't blind: the calculation, and our rules for which values count, were refined after results on those cases had been seen, though nothing was fitted to them."}, "values": {"host_band_gap_eV": 0.72, "stable_charges": [0], "transition_levels": []}}, "DD-RSH-CAM": {"method": {"name": "DD-RSH-CAM supercell at one k-point, with the atoms relaxed from where r²SCAN+rVV10 left them after a search in PBEsol, and corrected for its size, with r²SCAN+rVV10's changes of energy in a larger supercell of 128 atoms at four k-points", "program": "Our DFT code, after the semilocal runs in VASP 6.6.1, with our own scripts for the search, the relaxations and the size correction", "known_error": "As it's run here, against 16 measured levels of s and p elements on a site (13 in Si or Ge), this method was 0.10 eV off on average, or 10% of the gap (42% at worst), and mostly too high, where guessing mid-gap is 31% off. That passed our mark. It gave no value for 2 more. For impurities of all sorts it missed our pass mark in Ge, since it lacked over a fifth of the levels and it often mistook the change from one guest to another: 30 levels were 23% of the gap off on average, and mostly too high. The tests of the method as it's run here weren't blind: the calculation, and our rules for which values count, were refined after results on those cases had been seen, though nothing was fitted to them."}, "values": {"host_band_gap_eV": 0.54, "stable_charges": [0], "transition_levels": []}}}, "agreement": "The functionals r²SCAN+rVV10, HSE06 and DD-RSH-CAM agree that this defect stays neutral, with no donor or acceptor level. These results aren't independent: the hybrids start from r²SCAN+rVV10's structures and spins, or from each other's, and try no other charge, and r²SCAN+rVV10 takes HSE06's band edges.", "formation_energy_from_the_elements_in_mid_gap": {"about": "The guest comes from its element at 0 K, and any atom that it replaces returns to its own, so no compound limits their chemical potentials. The Fermi level is in the middle of HSE06's gap, and each method has its own lowest charge there. The elements have r²SCAN's structures and magnetic orders in each method, but for weak moments and moves worth under 0.05 eV, and any change that r²SCAN found in a larger supercell is added in each. Unless it's noted otherwise, the r²SCAN and rev-vdW-DF2 values are VASP's, shifted by our DFT code's difference from it on single points in r²SCAN. The HSE06 value comes from the same code and supercells as its levels, with no dispersion forces. The rev-vdW-DF2 value comes from single points in VASP on r²SCAN's structures and spins, at each charge within 0.5 eV of the lowest in r²SCAN. HSE06's and rev-vdW-DF2's formation energies haven't been checked against measurements.", "r²SCAN+rVV10": {"program": "VASP, shifted towards our DFT code", "charge": 0, "energy_eV": 0.5}, "HSE06": {"program": "our DFT code", "charge": 0, "energy_eV": 0.47, "by_charge_with_fermi_level_at_valence_band_top_eV": {"0": 0.47}}, "rev-vdW-DF2": {"program": "VASP, shifted towards our DFT code", "charge": 0, "energy_eV": 0.52}, "agreement": {"on_the_sign": "they agree", "spread_eV": 0.05, "spread_as_percent_of_the_mean_size": 10}}, "explaining_quantities": {"about": "These are for the first supercell, and the charges that came out stable, except those whose energy is only an estimate. Each functional relaxes from the last one's structure, and stops once it's predicted to gain under 8 meV more (16 in r²SCAN, after its first step), so distances may be a few hundredths of an Å off its own minimum, or still the last one's. One k-point can split bonds that should be equal, by as much as 6% for a soft centre in a narrow gap, and so a splitting of that size doesn't show a real distortion. A guest's move off its site may be false too. Orbitals are Kohn–Sham ones at the supercell's one k-point, which misses the band edges, and count from that functional's own valence-band top with no correction for the cell's charge, so they aren't transition levels. The nearest atoms needn't all be bonded.", "host_band_edges_on_r²SCAN+rVV10's_structure_with_the_mean_potentials_aligned": {"r²SCAN+rVV10": {"valence_band_top_eV": 0.0, "conduction_band_bottom_eV": 0.57}, "HSE06": {"valence_band_top_eV": -0.12, "conduction_band_bottom_eV": 0.6}}, "host_static_permittivity_in_r²SCAN_principal_values": [215.4, 215.4, 215.4], "r²SCAN+rVV10": {"moments_and_shares": "within VASP's atomic spheres", "nearest_atoms_of_the_replaced_atom_Å": {"Pb": [3.07, 3.07, 3.07, 3.07, 3.07, 3.07]}, "by_charge": {"0": {"no_atom_moved_in_this_functional": true, "nearest_atoms_Å": {"Pb": [3.16, 3.16, 3.16, 3.16, 3.17, 3.17]}, "guest_off_its_site_Å": 0.01, "largest_move_of_a_host_atom_Å": 0.1, "the_cell's_moment_μB": 0, "highest_filled_orbital": {"eV": -0.29, "percent_on_the_guest": 6}, "lowest_empty_orbital": {"eV": 0.9, "percent_on_the_guest": 1}}}}, "HSE06": {"moments_and_shares": "Hirshfeld's and Voronoi's, in our DFT code", "nearest_atoms_of_the_replaced_atom_Å": {"Pb": [3.07, 3.07, 3.07, 3.07, 3.07, 3.07]}, "by_charge": {"0": {"no_atom_moved_in_this_functional": true, "nearest_atoms_Å": {"Pb": [3.16, 3.16, 3.16, 3.16, 3.17, 3.17]}, "guest_off_its_site_Å": 0.01, "largest_move_of_a_host_atom_Å": 0.1, "the_cell's_moment_μB": 0, "highest_filled_orbital": {"eV": -0.34, "percent_on_the_guest": 8}, "lowest_empty_orbital": {"eV": 1.08, "percent_on_the_guest": 1}}}}, "DD-RSH-CAM": {"moments_and_shares": "Hirshfeld's and Voronoi's, in our DFT code", "nearest_atoms_of_the_replaced_atom_Å": {"Pb": [3.07, 3.07, 3.07, 3.07, 3.07, 3.07]}, "by_charge": {"0": {"no_atom_moved_in_this_functional": true, "nearest_atoms_Å": {"Pb": [3.16, 3.16, 3.16, 3.16, 3.17, 3.17]}, "guest_off_its_site_Å": 0.01, "largest_move_of_a_host_atom_Å": 0.1, "the_cell's_moment_μB": 0, "highest_filled_orbital": {"eV": -0.37, "percent_on_the_guest": 7}, "lowest_empty_orbital": {"eV": 0.9, "percent_on_the_guest": 1}}}}}, "structure": {"host": {"relaxed_in": "r²SCAN+rVV10", "relaxed_by": "our DFT code", "cell": {"a": 6.141}, "sites": [["Pb", "4a", 0, 0, 0], ["Se", "4b", 0.5, 0.5, 0.5]], "starting_structure": "a measured one from the Crystallography Open Database"}, "defect_in_r²SCAN+rVV10": {"supercell_vectors_Å": [[9.211, 0.0, -9.211], [0.0, 9.211, -9.211], [9.211, 9.211, 0.0]], "the_16_nearest_atoms_from_the_guest_by_charge_Å": {"0": [["Pb", 3.16, 0.0, 0.0], ["Pb", -0.01, 0.0, 3.16], ["Pb", -0.01, 3.16, -0.01], ["Pb", -0.01, -3.16, -0.01], ["Pb", -3.17, 0.0, -0.01], ["Pb", -0.01, 0.0, -3.17], ["Se", 0.0, -3.07, 3.08], ["Se", 3.07, 0.0, 3.07], ["Se", 3.07, 3.07, 0.0], ["Se", 3.07, 0.0, -3.07], ["Se", 3.07, -3.07, 0.0], ["Se", -3.07, 0.01, 3.07], ["Se", -3.08, -3.07, 0.0], ["Se", 0.0, -3.07, -3.08], ["Se", 0.0, 3.07, 3.07], ["Se", 0.0, 3.07, -3.08]]}}}, "notes": {"on all the methods": ["Charges from +2 to −2 were calculated, in a supercell of 54 atoms whose images lie 13.0 Å apart. There, at one mean-value k-point, away from Γ, VASP relaxed 18 defect structures with PBEsol, and then, with r²SCAN+rVV10, the best at each charge that the defect held. A relaxation stops, often at its first step in the second functional, once it is predicted to gain under 4 meV more in the first or 8 meV in the second (16 after its first step), and that gain is counted. One that runs out of steps may have up to 50 meV left. The size correction (after Kumagai and Oba) uses a static permittivity of over 200. Of the structures in PBEsol, 4 began from random distortions, at a charge of 0. Where PBEsol left other forms near the best there, the lowest few were relaxed in r²SCAN+rVV10 too. That stage found no clearly lower state that is counted.", "At a charge of 0, it has 6 Pb at 3.16 Å, where Se had 6 Pb at 3.07 Å.", "An electron that might trap itself beside it wasn't sought.", "Only the nearest neighbours are listed, so longer bonds may be left out.", "Every value leaves out spin–orbit coupling, which in r²SCAN+rVV10 narrows the host's gap by 0.54 eV (95%).", "The host was relaxed with its symmetry kept. On a coarser k-mesh that both codes took, VASP's gap with the supercell's PAW files differs from our DFT code's in HSE06 by +0.020 eV (+2.7%), and in DD-RSH-CAM by +0.061 eV (+11.4%). The conduction-band bottom is set by our DFT code's gap, so depths below it from VASP's cells would change by as much against VASP's own.", "DD-RSH-CAM's share of exact exchange comes from the electronic permittivity in r²SCAN, and wasn't made self-consistent. Fitted to the screening in the random-phase approximation on r²SCAN's bands, its inverse range is 1.19 Å⁻¹.", "Spin–orbit coupling closes the host's gap in r²SCAN, or nearly does, and may invert its bands, so that gap's change may understate how far the edges move.", "The search can still miss a lower structure. In 91 settled defects of a random sample, twelve further random starting structures at each charge that they held lowered the least energy at some Fermi level by over 0.1 eV in 11, in r²SCAN's first supercell. The median of those falls was 0.4 eV (17% of the gap), and the largest 1.9 eV. Counting unstable charges too, 27 of 424 states fell by over 0.1 eV. This record's values include no such further random structures.", "To scale any error here, 0.1 eV is 14% of this crystal's gap in HSE06. The tests and other runs of ours that the methods' notes cite mostly used earlier builds of the programs."], "on r²SCAN+rVV10": ["Aligned by the mean electrostatic potential, HSE06's valence-band top lies 0.12 eV below r²SCAN+rVV10's, and its conduction-band bottom 0.03 eV above r²SCAN+rVV10's, whose gap is 0.57 eV with the supercell's settings. Unless it is said below, a deep level stays put while those edges move, so its depth changes by that edge's shift.", "With r²SCAN+rVV10, VASP also relaxed the states that are stable or nearly so in a larger supercell, of 128 atoms whose images lie 17.4 Å apart, and corrected them likewise. That changed their energies by −0.02 eV at 0. In that cell they and the perfect crystal were last relaxed with four k-points in place of one, which by itself changed their energies by up to 0.01 eV. The results include those changes, while the structures are the first cell's. Any other charge takes the change of the nearest one that was repeated. Counting from the valence-band top, the first cell alone gave no level in the gap.", "The defect is neutral at every Fermi level, with no level in the gap.", "The chemical potentials rest on energies at 0 K in r²SCAN+rVV10, by our DFT code, of the elements, the host and any competing phases, each relaxed within its symmetry and searched for lower magnetic states in small cells. Those phases were picked from lists of known and predicted crystals by earlier calculations and learned potentials' estimates, so one may have been missed. Unmeasured cells that seem to be only the host with a little of the guest weren't counted.", "The formation energy depends only on the difference between the two chemical potentials, and other pairs may give the same."], "on HSE06": ["Our DFT code then relaxed the perfect cell and one of the defect's structures in HSE06, on the same lattice but without dispersion forces. The perfect cell's atoms hardly moved. The valence-band top is the perfect cell's highest level, moved by HSE06's step from its k-point to the true top, and the gap of 0.7 eV is HSE06's by our DFT code.", "At each structure's end our DFT code searched for a lower electronic state, with the net spin free. The atoms were held in that search, so it can miss a state that is lower only once they have moved. For the states that count it found none more than 0.03 eV lower.", "With r²SCAN+rVV10, VASP also relaxed the states that are stable or nearly so in a larger supercell, of 128 atoms whose images lie 17.4 Å apart, and corrected them likewise. That changed their energies by −0.02 eV at 0. In that cell they and the perfect crystal were last relaxed with four k-points in place of one, which by itself changed their energies by up to 0.01 eV. HSE06 wasn't run in that cell, and its energies at those charges are given the same changes. Any other charge takes the change of the nearest one that was repeated.", "The defect is neutral at every Fermi level, with no level found in the gap. No positive state was found to be stable in the gap. No negative state was found to be stable in the gap.", "Counting from the valence-band top, the study from r²SCAN+rVV10's energies, in the same gap, has no level in the gap.", "The defect's own relaxation in HSE06 gained 0.00 eV at 0."], "on DD-RSH-CAM": ["Our DFT code then relaxed the perfect cell and one of the defect's structures in DD-RSH-CAM, on the same lattice but without dispersion forces. The perfect cell's atoms hardly moved. The valence-band top is the perfect cell's highest level, moved by DD-RSH-CAM's step from its k-point to the true top, and the gap of 0.5 eV is DD-RSH-CAM's by our DFT code. DD-RSH-CAM's share of exact exchange falls from 100% at short range to 6% at long range, which is the inverse of the crystal's electronic permittivity, and is half way between at 0.4 Å.", "At each structure's end our DFT code searched for a lower electronic state, with the net spin free. The atoms were held in that search, so it can miss a state that is lower only once they have moved. For the states that count it found none more than 0.03 eV lower.", "With r²SCAN+rVV10, VASP also relaxed the states that are stable or nearly so in a larger supercell, of 128 atoms whose images lie 17.4 Å apart, and corrected them likewise. That changed their energies by −0.02 eV at 0. In that cell they and the perfect crystal were last relaxed with four k-points in place of one, which by itself changed their energies by up to 0.01 eV. DD-RSH-CAM wasn't run in that cell, and its energies at those charges are given the same changes. Any other charge takes the change of the nearest one that was repeated.", "The defect is neutral at every Fermi level, with no level found in the gap. No positive state was found to be stable in the gap. No negative state was found to be stable in the gap.", "Counting from the valence-band top, the study from r²SCAN+rVV10's energies, in HSE06's gap of 0.7 eV, has no level in the gap.", "The defect's own relaxation in DD-RSH-CAM gained 0.00 eV at 0."]}, "run_times": ["HSE06 single point, with a search for lower states, in our DFT code (54 atoms): 208 s on 8 vCPUs (AMD EPYC).", "HSE06 relaxation, with a search for lower states, in our DFT code, 2 runs (54 atoms): 107 to 253 s each on 8 vCPUs (AMD EPYC).", "HSE06 band edges of the host in our DFT code (2 atoms): 6 s on 16 vCPUs (AMD EPYC).", "DD-RSH-CAM single point, with a search for lower states, in our DFT code (54 atoms): 393 s on 8 vCPUs (AMD EPYC).", "DD-RSH-CAM relaxation, with a search for lower states, in our DFT code, 2 runs (54 atoms): 129 to 836 s each on 8 vCPUs (AMD EPYC, Intel Xeon).", "DD-RSH-CAM band edges of the host in our DFT code (2 atoms): 6 s on 16 vCPUs (AMD EPYC).", "HSE06 single point of a reference in our DFT code, 2 runs (3 atoms): 17 to 22 s each on 8 vCPUs (AMD EPYC).", "r²SCAN+rVV10 single point, with a search for lower states, in our DFT code, 2 runs (54 atoms): 60 to 189 s each on 8 vCPUs (AMD EPYC, Intel Xeon).", "r²SCAN+rVV10 single point of a reference in our DFT code, 2 runs (3 atoms): 3 to 18 s each on 8 vCPUs (AMD EPYC, Intel Xeon)."]}